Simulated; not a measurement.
{"material": "amorphous HfAl₂O₅", "defect": "Mo in place of Al", "method": "These results are calculated by density functional theory, in the hybrid HSE06 unless a key names another functional. The film is modelled by 6 periodic cells, with no surface, which were chosen from 8 for a low energy and a wide gap. First the learned potential PET-MAD-S 1.6 quenched them from the melt at about 70 K/ps, with springs to keep hot anions from pairing. r²SCAN then aged each by keeping whichever of over 100 local disturbances lowered it, and r²SCAN+rVV10 relaxed it to zero stress. Plain r²SCAN then relaxed its atoms once more. Each site is a random Al atom of a cell. The film only relaxes about the defect, and isn't melted or annealed with it, so an impurity that was there during growth may be bonded otherwise. Our plane-wave PAW DFT code relaxed each charge at fixed volume and spin, first in r²SCAN (500 eV) from distorted starts and from the neighbouring charges' structures, and then in HSE06 (450 eV) from the best of those, at the k-point (¼, ¼, ¼), with Γ too for the band edges. Spin–orbit coupling and zero-point motion are left out. Charged cells have Kumagai and Oba's correction, and vertical levels that of Gake et al., both in our own code, with the film's dielectric constants from perturbation theory in r²SCAN, at Γ in one to three of its cells.", "known_error": "In our tests, mostly on vacancies, H and main-group guests in oxides and nitrides, a site's thermodynamic level in HSE06 moved by 0.05 eV in VASP at the same structures (root mean square), by 0.2 in a cell four times as large, and by 0.2 with 60% more starts, which moved a mean of six sites by 0.1. Most hardly moved, and a few by 1 eV or more. Those starts moved HSE06's vertical levels by 0.4 eV, and formation energies in both HSE06 and r²SCAN by 0.2, apart from two sites in Si₃N₄. Where we compared them, HSE06's gaps of such cells lay from about 1.5 eV under measured ones (SiO₂ and AlN) to about 1 over (Nb₂O₅), so whether a level near an edge is in a real film's gap isn't settled.", "check_against_measurements": "In HSE06, eleven vertical levels in amorphous oxides were 0.9 eV from measured absorption, photoemission and detrapping energies (root mean square), which misses our bar of 0.6, though an absorption also has the attraction that these leave out. The error in a change was 1.2 eV, against 2.1 for predicting none. HSE06's thermodynamic levels in two silicate glasses failed against redox potentials in melts: under 80% of pairs were in order, and changes were worse than predicting none. A melt compensates each charge and these cells don't, and the errors follow the defect's charge, by about 1 eV for each unit.", "definitions": "A level is the Fermi level at which two relaxed charges are equal in energy, whatever barrier lies between them. A vertical level keeps the atoms of its first charge, and has no attraction between electron and hole. Each method's edges are its own highest filled and lowest empty levels of the same cell with nothing added. They can be tail states, and they and the film's own traps can lie on the miscoordinated atoms that a fast quench leaves. U is the level at which a charge gains an electron less that at which it loses one. It is given only at sites where every carrier is on or beside the defect, and the spin on the Mo changes in both steps with no bond between anions made or broken, so its mean needn't be the difference of the mean levels. A carrier counts as spread if under about half of it lies in a sphere of 15 atoms' volume. So small a cell can't hold a shallow, hydrogen-like state. A state with no unpaired electron is spin-restricted. Each method has its own state of each charge, which is the lowest that it found, except that one with a spread carrier has to be 0.7 eV lower to count, and one with a carrier trapped elsewhere 0.5 eV. Charges that weren't tried can be lower, as the film itself can trap further carriers. A bond is any contact within 0.45 Å of the covalent radii's sum that no third atom bridges at over 80°. Formation energies have the Fermi level at the method's own valence edge, and exchange atoms with bcc Mo and fcc Al. They leave out what the glass itself gained, where undoing the defect shows a gain. If the Mo held all the change, its formal valence would be the charge plus 3. An atom's spin or share is that in its Voronoi cell.", "charges_tried": ["+3", "+2", "+1", "0", "−1"], "site": "2 of 6", "place_angstrom": [10.55, 3.86, 3.59], "bonds_of_the_Al_that_was_there_in_r2scan": "O at 1.76, O at 1.77, O at 1.78, O at 1.82 Å", "the_host_cells_atoms_by_number_of_bonds_in_r2scan": {"Al": {"4": 13, "5": 8, "6": 7}, "Hf": {"6": 6, "7": 7, "8": 1}, "O": {"2": 2, "3": 49, "4": 19}}, "structure_before_relaxing_made_from_the_r2scan_host": {"lattice_angstrom": [[10.732, -0.236, -0.228], [-0.23, 10.615, 0.02], [-0.227, 0.023, 10.949]], "positions_angstrom": {"Al1": [4.7, 9.43, 9.65], "Al2": [2.92, 1.14, 8.83], "Al3": [5.49, 3.4, 0.52], "Al4": [5.31, 6.59, 3.25], "Al5": [2.24, 4.52, 8.93], "Al6": [5.73, 9.26, 7.14], "Al7": [6.22, 8.2, 0.74], "Al8": [2.58, 7.55, 4.81], "Al9": [5.25, 9.54, 4.17], "Al10": [9.05, 7.23, 0.06], "Al11": [7.95, 2.32, 3.15], "Al12": [4.5, 2.11, 3.25], "Al13": [7.86, 7.38, 3.32], "Al14": [5.04, 6.18, 6.59], "Al15": [5.91, 1.43, 9.15], "Al16": [9.43, 2.27, 7.7], "Al17": [-0.6, 1.37, 5.15], "Al18": [4.65, 0.27, 1.13], "Al19": [2.67, 4.89, 3.55], "Al20": [5.08, 3.78, 8.22], "Al21": [0.62, 2.43, 10.45], "Al22": [8.09, 4.91, 1.52], "Al23": [1.06, 1.83, 2.57], "Al24": [8.66, 4.99, 9.36], "Al25": [5.43, 4.01, 4.84], "Al26": [6.66, 6.83, 8.88], "Al27": [0.74, 5.28, 6.14], "Hf28": [8.53, -0.19, 9.1], "Hf29": [0.55, 10.45, 7.16], "Hf30": [2.9, 3.01, 6.3], "Hf31": [6.69, 1.67, 5.87], "Hf32": [3.79, 6.57, 0.07], "Hf33": [2.6, 7.97, 8.03], "Hf34": [10.46, 7.96, 4.89], "Hf35": [9.47, 9.7, 1.72], "Hf36": [1.23, 9.52, 10.48], "Hf37": [2.37, 10.08, 3.18], "Hf38": [0.43, 5.35, 0.76], "Hf39": [8.85, 2.06, 0.38], "Hf40": [9.8, 7.6, 8.19], "Hf41": [8.47, 5.2, 6.17], "O42": [7.37, 1.32, 10.04], "O43": [5.61, 3.12, 9.79], "O44": [8.56, 1.0, 2.12], "O45": [9.34, 3.96, -0.15], "O46": [6.26, 10.12, 8.63], "O47": [1.96, 6.53, 0.77], "O48": [9.52, 6.05, 1.44], "O49": [4.96, 7.33, 1.59], "O50": [9.13, 8.64, 3.42], "O51": [10.24, 9.81, 8.72], "O52": [1.07, 6.51, 4.94], "O53": [5.51, 7.72, 10.0], "O54": [2.69, 1.59, 3.19], "O55": [4.2, 3.96, 3.42], "O56": [10.38, 6.22, 6.79], "O57": [1.9, 4.11, 4.96], "O58": [4.45, 4.78, 0.48], "O59": [4.18, 9.16, 7.9], "O60": [0.35, -0.11, 5.1], "O61": [10.02, 4.21, 5.24], "O62": [8.95, 3.92, 7.9], "O63": [4.89, 0.15, 2.99], "O64": [1.16, 4.1, 10.24], "O65": [5.64, 5.45, 8.22], "O66": [8.44, 1.53, 4.71], "O67": [5.61, 9.82, 0.44], "O68": [3.46, 6.46, 3.61], "O69": [-0.24, 8.7, 0.62], "O70": [7.01, 5.95, 2.56], "O71": [1.09, 4.65, 2.64], "O72": [3.33, 3.12, 8.55], "O73": [2.4, 1.25, 7.08], "O74": [1.44, 8.68, 6.45], "O75": [8.18, 8.29, 9.41], "O76": [8.15, 6.2, 7.97], "O77": [7.16, 3.35, 1.19], "O78": [6.3, 2.51, 3.73], "O79": [7.91, 8.2, 1.21], "O80": [7.03, 3.76, 5.82], "O81": [9.57, 8.8, 6.56], "O82": [0.73, 0.12, 2.37], "O83": [0.29, 2.5, 1.15], "O84": [4.73, 2.02, 1.36], "O85": [9.45, 0.06, -0.01], "O86": [5.92, 10.25, 5.67], "O87": [3.42, 6.95, 6.39], "O88": [2.99, 6.09, 9.05], "O89": [5.65, 2.14, 7.56], "O90": [9.93, 6.18, 9.88], "O91": [-0.16, 1.77, 6.82], "O92": [1.49, 4.33, 7.38], "O93": [4.53, 2.18, 5.2], "O94": [6.24, 8.18, 3.67], "O95": [9.89, 1.83, 9.33], "O96": [4.4, 0.63, 9.7], "O97": [8.98, 3.76, 2.75], "O98": [2.82, 10.04, 1.22], "O99": [1.99, 10.06, 8.61], "O100": [8.11, 1.12, 7.39], "O101": [6.15, 7.59, 7.14], "O102": [7.46, 5.95, 10.43], "O103": [1.76, 1.18, 10.21], "O104": [3.13, 8.56, 10.18], "O105": [1.31, 8.53, 3.74], "O106": [0.9, 7.92, 9.18], "O107": [0.13, 2.37, 3.92], "O108": [3.63, 9.02, 4.52], "O109": [5.69, 5.81, 4.9], "O110": [8.69, 6.62, 4.74], "O111": [4.43, 4.34, 6.48], "Mo112": [10.55, 3.86, 3.59]}}, "gap_in_hse06_ev": 5.89, "gap_in_r2scan_ev": 4.81, "levels": [{"charges": "+3/+2", "above_valence_edge_in_hse06_ev": 1.37, "below_conduction_edge_in_hse06_ev": 4.52, "above_valence_edge_in_r2scan_ev": 0.83}, {"charges": "+2/+1", "above_valence_edge_in_hse06_ev": 2.34, "below_conduction_edge_in_hse06_ev": 3.55, "above_valence_edge_in_r2scan_ev": 1.61}, {"charges": "+1/0", "above_valence_edge_in_hse06_ev": 2.81, "below_conduction_edge_in_hse06_ev": 3.08, "above_valence_edge_in_r2scan_ev": 2.13}, {"charges": "0/−1", "above_valence_edge_in_hse06_ev": 4.42, "below_conduction_edge_in_hse06_ev": 1.47, "above_valence_edge_in_r2scan_ev": 3.51}], "vertical_levels": [{"from_charge": "+3", "to_charge": "+2", "above_valence_edge_in_hse06_ev": 2.57, "below_conduction_edge_in_hse06_ev": 3.31}, {"from_charge": "+2", "to_charge": "+3", "above_valence_edge_in_hse06_ev": 0.33, "below_conduction_edge_in_hse06_ev": 5.55}, {"from_charge": "+2", "to_charge": "+1", "above_valence_edge_in_hse06_ev": 3.77, "below_conduction_edge_in_hse06_ev": 2.12}, {"from_charge": "+1", "to_charge": "+2", "above_valence_edge_in_hse06_ev": 0.72, "below_conduction_edge_in_hse06_ev": 5.17}, {"from_charge": "+1", "to_charge": "0", "above_valence_edge_in_hse06_ev": 4.21, "below_conduction_edge_in_hse06_ev": 1.68}, {"from_charge": "0", "to_charge": "+1", "above_valence_edge_in_hse06_ev": 1.52, "below_conduction_edge_in_hse06_ev": 4.36}, {"from_charge": "0", "to_charge": "−1", "above_valence_edge_in_hse06_ev": 5.85, "below_conduction_edge_in_hse06_ev": 0.04}, {"from_charge": "−1", "to_charge": "0", "above_valence_edge_in_hse06_ev": 3.12, "below_conduction_edge_in_hse06_ev": 2.76}], "u_by_charge_in_hse06_ev": {"+2": 0.97, "+1": 0.47, "0": 1.61}, "states_in_hse06": [{"charge": "+3", "unpaired_electrons": 0, "lowest_of_the_charges_tried_at_fermi_levels": "below 1.37 eV", "formation_energy_in_r2scan_ev": 0.17, "correction_included_in_hse06_ev": 1.67, "bonds_of_the_added_Mo": "O at 1.81, O at 1.82, O at 1.95, O at 1.98, O at 1.99, O at 2.02, O at 2.54 Å", "other_minima": [{"uncorrected_energy_over_this_in_hse06_ev": 0.3, "unpaired_electrons": 0}], "unpaired_electrons_tried_in_either_method": [0, 2], "starts": {"HSE06": 2, "r²SCAN": 13}, "largest_force_ev_per_angstrom": 0.037, "relaxed_positions_of_atoms_that_moved_over_0.15_angstrom": {"Al8": [2.68, 7.74, 4.91], "Al10": [9.02, 7.44, -0.08], "Al13": [7.73, 7.4, 3.6], "Al22": [7.98, 5.04, 1.45], "Al26": [6.63, 6.95, 8.73], "Hf38": [0.54, 5.26, 0.63], "Hf41": [8.38, 5.14, 6.27], "O48": [9.82, 5.44, 1.91], "O52": [0.31, 6.15, 4.44], "O57": [1.89, 4.34, 5.0], "O61": [9.94, 4.07, 5.35], "O71": [1.29, 4.46, 2.54], "O97": [8.75, 3.81, 3.17], "O102": [7.62, 5.95, 10.77], "O105": [1.32, 8.41, 3.85], "O107": [0.08, 2.62, 3.9], "O108": [3.58, 9.19, 4.6], "O110": [8.55, 6.66, 4.96], "Mo112": [10.45, 4.36, 3.46]}}, {"charge": "+2", "unpaired_electrons": 1, "carriers": "on or beside the defect", "lowest_of_the_charges_tried_at_fermi_levels": "above 1.37 eV and below 2.34 eV", "formation_energy_in_r2scan_ev": 1.0, "correction_included_in_hse06_ev": 0.82, "bonds_of_the_added_Mo": "O at 1.88, O at 1.98, O at 2.00, O at 2.00, O at 2.00, O at 2.02, O at 2.59 Å", "atoms_with_most_spin": [{"atom": "Mo112", "spin": 0.81}], "other_minima": [{"uncorrected_energy_over_this_in_hse06_ev": 0.15, "unpaired_electrons": 1}], "unpaired_electrons_tried_in_either_method": [1], "starts": {"HSE06": 3, "r²SCAN": 11}, "largest_force_ev_per_angstrom": 0.036, "relaxed_positions_of_atoms_that_moved_over_0.15_angstrom": {"Al8": [2.65, 7.69, 4.86], "Al10": [9.02, 7.43, -0.05], "Al13": [7.76, 7.4, 3.56], "Al17": [-0.53, 1.53, 5.15], "Al23": [1.07, 1.99, 2.57], "Al26": [6.63, 6.95, 8.74], "Hf38": [0.56, 5.28, 0.67], "O48": [9.87, 5.52, 1.94], "O52": [0.54, 6.19, 4.58], "O60": [0.44, 0.05, 5.06], "O61": [9.94, 4.1, 5.35], "O71": [1.36, 4.44, 2.5], "O74": [1.44, 8.54, 6.37], "O97": [8.72, 3.83, 3.0], "O102": [7.63, 5.96, 10.8], "O107": [0.07, 2.63, 3.87], "O108": [3.58, 9.15, 4.58], "O110": [8.59, 6.62, 4.91], "Mo112": [10.46, 4.36, 3.46]}}, {"charge": "+1", "unpaired_electrons": 2, "carriers": "on or beside the defect", "lowest_of_the_charges_tried_at_fermi_levels": "above 2.34 eV and below 2.81 eV", "formation_energy_in_r2scan_ev": 2.6, "correction_included_in_hse06_ev": 0.31, "bonds_of_the_added_Mo": "O at 1.95, O at 1.97, O at 2.02, O at 2.08, O at 2.10, O at 2.18 Å", "atoms_with_most_spin": [{"atom": "Mo112", "spin": 1.59}], "unpaired_electrons_tried_in_either_method": [0, 2], "starts": {"HSE06": 2, "r²SCAN": 14}, "largest_force_ev_per_angstrom": 0.006, "relaxed_positions_of_atoms_that_moved_over_0.15_angstrom": {"Al19": [2.86, 4.79, 3.38], "Al27": [0.56, 5.34, 6.34], "Hf41": [8.33, 5.23, 6.23], "O52": [0.79, 6.19, 4.78], "O55": [4.39, 3.94, 3.35], "O57": [1.98, 4.03, 4.76], "O61": [9.9, 4.12, 5.52], "O71": [1.4, 4.53, 2.36], "Mo112": [10.75, 4.22, 3.68]}}, {"charge": "0", "unpaired_electrons": 3, "carriers": "on or beside the defect", "lowest_of_the_charges_tried_at_fermi_levels": "above 2.81 eV and below 4.42 eV", "formation_energy_in_r2scan_ev": 4.73, "bonds_of_the_added_Mo": "O at 2.00, O at 2.04, O at 2.11, O at 2.11, O at 2.14, O at 2.36 Å", "atoms_with_most_spin": [{"atom": "Mo112", "spin": 2.38}, {"atom": "O61", "spin": 0.1, "from_the_added_atom_angstrom": 2.0, "bonds": "Al at 1.80, Hf at 2.03, Mo at 2.04 Å"}, {"atom": "O71", "spin": 0.1, "from_the_added_atom_angstrom": 2.1, "bonds": "Al at 1.79, Mo at 2.11, Hf at 2.12 Å"}], "unpaired_electrons_tried_in_either_method": [1, 3], "starts": {"HSE06": 2, "r²SCAN": 13}, "largest_force_ev_per_angstrom": 0.012, "relaxed_positions_of_atoms_that_moved_over_0.15_angstrom": {"Al11": [8.09, 2.25, 3.25], "Al19": [2.94, 4.74, 3.33], "Al22": [8.11, 4.89, 1.69], "Al27": [0.62, 5.38, 6.31], "O52": [0.95, 6.37, 4.88], "O55": [4.51, 3.93, 3.34], "O57": [2.07, 4.05, 4.77], "O61": [9.98, 4.13, 5.52], "O71": [1.51, 4.39, 2.31], "O78": [6.41, 2.15, 3.73], "Mo112": [10.86, 4.14, 3.68]}}, {"charge": "−1", "unpaired_electrons": 2, "carriers": "on or beside the defect", "lowest_of_the_charges_tried_at_fermi_levels": "above 4.42 eV", "formation_energy_in_r2scan_ev": 8.24, "correction_included_in_hse06_ev": -0.06, "bonds_of_the_added_Mo": "O at 2.00, O at 2.11, O at 2.17, O at 2.18, O at 2.20, O at 2.37 Å", "atoms_with_most_spin": [{"atom": "Mo112", "spin": 1.69}], "other_minima": [{"uncorrected_energy_over_this_in_hse06_ev": 0.76, "unpaired_electrons": 4}], "unpaired_electrons_tried_in_either_method": [0, 2, 4], "starts": {"HSE06": 2, "r²SCAN": 14}, "largest_force_ev_per_angstrom": 0.051, "relaxed_positions_of_atoms_that_moved_over_0.15_angstrom": {"Al8": [2.58, 7.43, 4.71], "Al11": [8.14, 2.22, 3.29], "Al12": [4.69, 2.01, 3.26], "Al17": [-0.42, 1.45, 5.16], "Al19": [3.04, 4.66, 3.29], "Al22": [8.09, 4.86, 1.73], "Al23": [1.25, 2.08, 2.48], "Al27": [0.61, 5.37, 6.24], "Hf38": [0.4, 5.12, 0.9], "O47": [1.9, 6.4, 0.86], "O52": [0.99, 6.39, 4.85], "O55": [4.64, 3.91, 3.33], "O57": [2.17, 4.07, 4.75], "O61": [9.95, 4.2, 5.4], "O66": [8.6, 1.49, 4.84], "O68": [3.53, 6.33, 3.55], "O71": [1.74, 4.01, 2.26], "O78": [6.47, 2.02, 3.72], "O82": [0.82, 0.28, 2.33], "Mo112": [10.98, 4.17, 3.56]}}]}